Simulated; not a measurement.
{"material": "amorphous Ge₂₃In₁₈S₅₉", "family": "infrared chalcogenide glasses", "design": {"base": "S", "second": "Ge", "second_percent": 23, "third": "In", "third_percent": 18, "fourth": null, "fourth_percent": 0}, "nominal_atomic_percent": {"Ge": 23.0, "In": 18.0, "S": 59.0}, "method": "One cell of this glass, which learned potentials quenched from the melt and DFT then relaxed. One cell's values scatter about the glass's. The melts were cooled under a load, which was chosen to bring six trial glasses near their measured densities. So fast a quench leaves more disorder than a real glass has, and the composition may really crystallise or unmix. VASP then calculated the cells in r²SCAN+rVV10 at one k-point, without spin. A cell counts as relaxed if no force is over 0.15 eV/Å. A learned potential proposes how the ions follow a strain or a field, and directions in which it slides are pinned. That can leave one cell's modulus a fifth too high. The moduli are Voigt's averages, an upper bound. Neighbours are counted within 0.4 Å of the sum of their covalent radii but not across four-membered rings, and their means are over the atoms. The mean bond length averages each kind of bond's median. The formation energy is from the elements' crystals and molecules, whose runs had their own cutoff and k-meshes, with no correction. The electrons' responses are plain r²SCAN's. The spectrum is of independent electrons on a finer mesh, with the empty bands raised by HSE06's shift. Tauc's line is fitted where α is 100,000 to 400,000 per cm. The index is at 1550 nm, from that spectrum alone. The index leaves out the defects' absorption, below the Tauc gap or under 0.25 eV in r²SCAN. A nearly gapless cell's index can be a fifth from the others'.", "check_against_measurements": {"summary": "Against measurements on chalcogenide films and glasses, this method's mean error, and its root-mean-square error in a change, were: density 3% low and 4% (32 cases, and 1 with no value); Young's modulus 14% low and 20% (32 cases); index 7% high and 11% (18 cases); dielectric constant κ 4% high and 24% (8 cases, and 2 with no value); Tauc gap 22% low and 29% (27 cases). Over amorphous materials of all sorts, they were 1% high and 2% for 50 bond lengths, and 1% high and 13% for 53 coordination numbers. Between like materials the Tauc gap did no better than predicting no change. There were too few cases to judge dielectric constant κ. No formation energy or thermal conductivity was compared.", "properties": {"density": {"bar": "met", "least_change_taken_as_resolved": "10%"}, "Young's modulus": {"bar": "missed, with an error in a change of 20%, against a bar of 13% and 44% for predicting no change", "least_change_taken_as_resolved": "22%"}, "refractive index": {"bar": "missed, with an error in a change of 11%, against a bar of 3.5% and 22% for predicting no change", "least_change_taken_as_resolved": "13%"}, "mean bond length": {"bar": "missed, with an error in a change of 2.7% among films, against a bar of 2% and 22% for predicting no change", "least_change_taken_as_resolved": "4%"}, "mean coordination number": {"bar": "missed, with an error in a change of 13% (15% among films), against a bar of 10% and 69% for predicting no change", "least_change_taken_as_resolved": "17%"}}, "failed": {"Tauc gap, between like materials": "an error in a change of 29%, against a bar of 9% and 24% for predicting no change"}}, "atoms_in_the_cell": {"Ge": 23, "In": 18, "S": 59}, "density_g_per_cm3": 3.755, "youngs_modulus_gpa": 25.967, "mean_coordination": 3.16, "mean_bond_length_angstrom": 2.441, "formation_energy_ev_per_atom": -0.4, "static_dielectric_constant": 14.094, "refractive_index": 2.54, "tauc_gap_ev": 1.794, "bulk_modulus_gpa": 22.1, "shear_modulus_gpa": 9.955, "electronic_dielectric_constant": 6.475, "hse06_gap_between_levels_at_gamma_ev": 1.287, "failures": [], "structure_from_the_learned_potential": {"cubic_cell_side_angstrom": 13.418, "positions_angstrom": {"Ge": [[0.923, 1.502, 4.465], [10.531, 1.875, 9.984], [3.247, 12.162, 11.418], [4.61, 2.127, 12.375], [10.623, 3.53, 5.356], [11.592, 10.342, 4.667], [6.233, 10.335, 3.148], [6.643, 12.188, 11.261], [6.905, 4.856, 6.25], [4.373, 6.508, 2.165], [4.357, 10.506, 8.576], [12.169, 8.406, 7.675], [2.546, 2.922, 6.753], [12.721, 1.064, 2.089], [4.855, 12.342, 5.33], [2.94, 0.43, 7.967], [2.645, 4.338, 10.642], [6.5, 3.928, 1.102], [11.073, 8.782, 13.177], [0.381, 9.688, 1.657], [3.769, 6.288, 5.636], [8.004, 0.6, 3.915], [7.752, 9.054, 0.528]], "In": [[6.627, 7.773, 7.694], [9.885, 5.456, 1.295], [12.303, 5.277, 11.341], [1.949, 7.135, 9.237], [3.402, 2.731, 2.327], [1.784, 6.634, 13.022], [8.47, 10.843, 6.428], [0.733, 10.842, 9.071], [12.884, 11.942, 12.858], [10.586, 2.174, 0.013], [5.591, 13.262, 1.281], [9.811, 7.09, 5.263], [8.552, 8.377, 10.57], [8.621, 0.9, 7.315], [1.06, 7.517, 3.983], [9.324, 4.917, 8.857], [10.646, 11.895, 9.103], [4.937, 8.659, 11.903]], "S": [[3.125, 1.594, 4.535], [8.217, 12.113, 8.633], [0.356, 2.049, 6.489], [3.814, 2.456, 10.322], [10.106, 0.523, 11.674], [1.125, 8.845, 7.637], [0.313, 2.933, 2.831], [8.49, 2.591, 9.391], [5.131, 11.187, 12.862], [10.487, 5.23, 3.698], [11.705, 10.605, 1.316], [12.152, 3.349, 9.816], [9.934, 6.223, 10.849], [5.932, 2.325, 2.512], [1.239, 9.968, 3.648], [0.153, 13.04, 3.538], [13.219, 0.922, 13.334], [9.533, 12.923, 5.368], [4.107, 7.781, 3.978], [4.9, 4.363, 5.435], [7.035, 7.37, 12.461], [2.863, 9.951, 10.484], [9.22, 10.106, 12.265], [3.269, 1.05, 0.427], [6.164, 9.346, 9.758], [11.902, 10.759, 7.215], [11.19, 0.734, 8.204], [6.52, 0.973, 12.461], [1.404, 4.191, 12.458], [2.896, 12.125, 6.422], [0.202, 7.411, 11.173], [12.208, 8.065, 5.278], [1.636, 5.723, 5.592], [6.503, 5.855, 2.231], [9.66, 7.879, 1.466], [9.333, 9.497, 4.491], [8.241, 3.153, 5.689], [7.615, 12.151, 2.393], [12.178, 10.787, 10.726], [2.711, 5.076, 2.201], [5.02, 4.241, 12.925], [7.282, 6.847, 5.325], [10.79, 5.336, 6.935], [4.3, 11.881, 3.176], [10.539, 1.232, 2.268], [0.097, 7.418, 1.548], [1.519, 10.668, 0.056], [8.461, 3.837, 0.069], [4.836, 12.704, 9.595], [1.257, 13.205, 9.34], [6.822, 5.324, 8.464], [6.159, 0.656, 5.728], [8.981, 8.628, 8.001], [3.623, 8.046, 0.662], [11.855, 4.374, 0.24], [3.751, 6.361, 10.818], [1.5, 4.688, 8.799], [4.145, 7.561, 7.39], [6.06, 10.436, 5.704]]}}, "structure_relaxed_by_dft": {"cubic_cell_side_angstrom": 13.553, "positions_angstrom": {"Ge": [[0.827, 1.93, 4.775], [10.631, 1.844, 10.136], [2.862, 12.888, 11.019], [4.56, 1.775, 12.807], [10.707, 3.682, 5.165], [12.056, 10.445, 4.492], [6.98, 9.855, 3.281], [6.61, 12.126, 11.409], [7.056, 4.754, 6.439], [4.345, 6.438, 2.267], [4.474, 10.62, 8.456], [12.318, 8.507, 7.573], [2.149, 3.567, 7.424], [12.721, 1.309, 2.378], [4.887, 12.125, 5.156], [3.443, 0.495, 7.922], [2.912, 4.48, 10.774], [6.565, 3.956, 1.03], [11.356, 9.013, 13.106], [0.274, 9.969, 1.541], [3.854, 6.094, 5.816], [7.987, 0.423, 3.933], [8.069, 9.215, 0.523]], "In": [[6.73, 7.795, 7.747], [9.995, 5.603, 1.202], [12.794, 5.439, 11.389], [2.053, 7.573, 9.324], [3.832, 2.655, 2.8], [1.805, 7.096, 12.985], [8.567, 10.914, 6.386], [0.791, 10.978, 8.787], [13.058, 12.312, 12.975], [10.756, 2.34, 0.062], [5.377, 12.726, 1.413], [9.714, 7.345, 5.419], [8.635, 8.399, 10.749], [8.906, 0.917, 7.401], [0.96, 7.17, 3.735], [9.707, 4.865, 8.975], [10.802, 11.986, 9.106], [5.155, 8.641, 12.177]], "S": [[3.011, 1.659, 4.897], [8.355, 12.253, 8.664], [0.098, 2.566, 6.739], [3.292, 1.703, 11.016], [10.357, 0.573, 11.902], [1.095, 8.833, 7.348], [0.14, 3.219, 3.058], [8.604, 2.547, 9.498], [5.12, 11.067, 12.912], [10.092, 5.399, 3.684], [11.743, 10.912, 1.138], [12.019, 3.552, 9.86], [10.217, 6.448, 10.815], [6.304, 2.4, 2.554], [0.801, 10.169, 3.666], [13.463, 13.551, 3.998], [13.371, 1.122, 0.207], [9.632, 13.021, 5.416], [4.159, 7.602, 4.182], [5.021, 4.161, 5.802], [7.262, 7.435, 12.777], [2.806, 10.036, 10.068], [9.293, 10.299, 12.269], [3.382, 0.89, 0.961], [6.403, 9.256, 9.875], [12.189, 10.984, 7.204], [11.384, 0.758, 8.333], [6.46, 0.574, 12.899], [1.397, 4.605, 12.58], [3.151, 12.053, 6.629], [0.162, 7.793, 11.114], [12.114, 8.162, 5.216], [1.818, 5.288, 5.816], [6.506, 5.9, 2.152], [10.009, 8.062, 1.324], [9.184, 9.609, 4.2], [8.325, 3.003, 5.806], [7.596, 12.081, 2.493], [12.494, 11.16, 10.741], [2.857, 4.844, 2.151], [5.106, 3.938, 12.884], [7.25, 6.716, 5.389], [10.852, 5.412, 6.842], [3.955, 11.673, 3.226], [10.515, 1.432, 2.343], [13.44, 7.795, 1.099], [1.555, 10.983, 0.069], [8.54, 3.976, 13.524], [4.892, 12.706, 9.647], [1.445, 13.418, 9.108], [7.145, 5.367, 8.608], [6.081, 0.388, 5.51], [9.126, 8.76, 7.772], [3.679, 8.127, 0.904], [11.98, 4.534, 0.18], [3.728, 6.838, 11.171], [1.235, 5.077, 9.15], [4.225, 7.414, 7.568], [6.179, 10.315, 5.708]]}}, "run_times": ["melt and quench on a learned NEP in LAMMPS, and an anneal on PET-MAD-S 1.6, 6 runs (100 atoms): 1,319 to 1,863 s each on 4 vCPUs (AMD EPYC).", "r²SCAN+rVV10 relaxation in VASP, 6 runs (100 atoms): 439 to 2,518 s each on 16 vCPUs (AMD EPYC, Intel Xeon).", "r²SCAN response to a field in VASP, 4 runs (100 atoms): 1,555 to 2,574 s each on 16 vCPUs (AMD EPYC).", "r²SCAN+rVV10 force constants in VASP, 4 runs (100 atoms): 553 to 654 s each on 16 vCPUs (AMD EPYC).", "r²SCAN+rVV10 elastic constants in VASP, 6 runs (100 atoms): 804 to 1,106 s each on 16 vCPUs (AMD EPYC, Intel Xeon).", "HSE06 levels in VASP, 4 runs (100 atoms): 120 to 153 s each on 16 vCPUs (AMD EPYC).", "r²SCAN optical spectrum in VASP, 4 runs (100 atoms): 430 to 544 s each on 16 vCPUs (AMD EPYC)."]}